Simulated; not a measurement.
{"series": "RhO(EtCp)* → Rh(EtCp)* + O* (EtCp is ethylcyclopentadienyl, C7H9), on the clean faces of conductors", "what_changes": "the face", "about": "These values are gathered from the members' own records, and the series may have further members that aren't given here. A pair of members is compared in the methods that have both. The methods disagree on it if two put it in opposite orders, each by more than any stated margin, and it's otherwise too close to tell if one is within that margin. Signs are counted likewise. A percentage is null where the mean size is within the margin. Agreement between methods doesn't show that they're right.", "quantities": [{"quantity": "the reaction's energy, in eV", "methods_and_checks": ["Plane-wave PAW DFT. rev-vdW-DF2 made the structures and vibrations, from starts that learned potentials proposed, and r²SCAN+rVV10, optB88-vdW and RPBE are single points on those structures. optB88-vdW is close kin to rev-vdW-DF2, so their agreement shows little, and RPBE has no dispersion, so it binds large fragments too weakly. A star marks what is adsorbed. Each fragment is alone in its cell on a clean face, where a film that grows is crowded and rough. Energies are electronic, with no zero-point energy unless they say so. Against 9 binding energies of H, O and small molecules on Ru, Rh and Ir, derived from measurements, the mean absolute error was 0.33 eV (29% of the mean size) in rev-vdW-DF2, 0.49 (43%) in r²SCAN+rVV10, 0.33 (29%) in optB88-vdW and 0.29 (25%) in RPBE. In rev-vdW-DF2, all of them were too strong. RPBE's error is mostly that of NH₃ and two alkanes, which it binds too weakly or not at all. In rev-vdW-DF2, 7 differences between them of over 0.2 eV (0.61 on average) were 25% off, and 100% had the right sign. So rev-vdW-DF2 missed our pass mark (0.2 eV and 25%, with differences under 50% off and 85% right in sign). Trends between faces are barely tested. No measured case had a halogen, a precursor or a large ligand, or was on Mo or a compound. In all 26 whole reactions that were checked against tabulated enthalpies (of metal halides, carbonyls and RuO₄), all four methods put the way from the gaseous precursor to the film too far uphill, by a mean 1.6 to 1.9 eV a molecule (47% to 57% of the mean size). Their spread doesn't show this error, and how it's shared among the steps is unknown."], "members": [{"member": "Rh(100)", "note": "RhO(EtCp)* is 0.13 eV higher in rev-vdW-DF2 in the lowest pose found with no bond past the usual limit.", "rev-vdW-DF2": -0.08, "r²SCAN+rVV10": -0.08, "optB88-vdW": -0.17, "RPBE": -0.73}, {"member": "Rh(111)", "rev-vdW-DF2": -0.26, "r²SCAN+rVV10": -0.28, "optB88-vdW": -0.25, "RPBE": -0.34}, {"member": "Rh(211)", "note": "RhO(EtCp)* is 0.43 eV higher in rev-vdW-DF2 in the lowest pose found with no bond past the usual limit. Rh(EtCp)* has a ring that lies on the slab, and holds its Rh by only one carbon, so it's well on the way to splitting.", "rev-vdW-DF2": -0.01, "r²SCAN+rVV10": 0.03, "optB88-vdW": -0.05, "RPBE": -0.19}], "agreement": {"margin": 0.05, "all methods but RPBE": {"on_each_member's_sign": {"agree": 2, "disagree": 0, "too_close_to_tell": 1}, "on_each_pair's_order": {"agree": 3, "disagree": 0}}, "all methods": {"on_each_member's_sign": {"agree": 2, "disagree": 0, "too_close_to_tell": 1}, "on_each_pair's_order": {"agree": 2, "disagree": 1}}, "r²SCAN+rVV10 against rev-vdW-DF2": {"on_each_member's_sign": {"agree": 2, "disagree": 0, "too_close_to_tell": 1}, "on_each_pair's_order": {"agree": 3, "disagree": 0}, "mean_difference": 0.00667, "mean_absolute_difference_as_percent_of_the_mean_size": 17.1, "mean_absolute_difference_in_changes_between_members_as_percent_of_their_mean_size": 24.0}, "optB88-vdW against rev-vdW-DF2": {"on_each_member's_sign": {"agree": 2, "disagree": 0, "too_close_to_tell": 1}, "on_each_pair's_order": {"agree": 3, "disagree": 0}, "mean_difference": -0.04, "mean_absolute_difference_as_percent_of_the_mean_size": 40.0, "mean_absolute_difference_in_changes_between_members_as_percent_of_their_mean_size": 40.0}, "RPBE against rev-vdW-DF2": {"on_each_member's_sign": {"agree": 2, "disagree": 0, "too_close_to_tell": 1}, "on_each_pair's_order": {"agree": 2, "disagree": 1}, "mean_difference": -0.303, "mean_absolute_difference_as_percent_of_the_mean_size": 260.0, "mean_absolute_difference_in_changes_between_members_as_percent_of_their_mean_size": 228.0}}}, {"quantity": "the barrier, as the rise from the reactants to the highest of them, the top and the products, in eV", "methods_and_checks": ["Plane-wave PAW DFT. rev-vdW-DF2 made the structures and vibrations, from starts that learned potentials proposed, and r²SCAN+rVV10, optB88-vdW and RPBE are single points on those structures. optB88-vdW is close kin to rev-vdW-DF2, so their agreement shows little, and RPBE has no dispersion, so it binds large fragments too weakly. A star marks what is adsorbed. Each fragment is alone in its cell on a clean face, where a film that grows is crowded and rough. Energies are electronic, with no zero-point energy unless they say so. Against 15 barriers of small molecules on Ru, Rh, Ir and NiAl, derived from measurements (three are those of functionals that match molecular beams, one of them RPBE), the mean absolute error was 0.41 eV (46% of the mean size) in rev-vdW-DF2, 0.50 (55%) in r²SCAN+rVV10, 0.35 (39%) in optB88-vdW and 0.16 (18%) in RPBE. On average rev-vdW-DF2 put the 7 from the gas 0.56 eV (77%) too low, the 5 splittings on the surface 0.29 eV (31%) too low and the 3 recombinations 0.28 eV (22%) too high. In rev-vdW-DF2, 29 differences between them of over 0.2 eV (0.87 on average) were 58% off, and 86% had the right sign. So rev-vdW-DF2 missed our pass mark (0.2 eV and 25%, with differences under 50% off and 85% right in sign). RPBE met it. Trends between faces are barely tested. No measured case had a halogen, a precursor or a large ligand, or was on Mo or a silicide. In all 26 whole reactions that were checked against tabulated enthalpies (of metal halides, carbonyls and RuO₄), all four methods put the way from the gaseous precursor to the film too far uphill, by a mean 1.6 to 1.9 eV a molecule (47% to 57% of the mean size). Their spread doesn't show this error, and how it's shared among the steps is unknown."], "members": [{"member": "Rh(100)", "note": "RhO(EtCp)* is 0.13 eV higher in rev-vdW-DF2 in the lowest pose found with no bond past the usual limit.", "rev-vdW-DF2": 0.37, "r²SCAN+rVV10": 0.34, "optB88-vdW": 0.36, "RPBE": 0.46}, {"member": "Rh(111)", "rev-vdW-DF2": 0.14, "r²SCAN+rVV10": 0.12, "optB88-vdW": 0.14, "RPBE": 0.12}, {"member": "Rh(211)", "note": "RhO(EtCp)* is 0.43 eV higher in rev-vdW-DF2 in the lowest pose found with no bond past the usual limit. Rh(EtCp)* has a ring that lies on the slab, and holds its Rh by only one carbon, so it's well on the way to splitting. ", "rev-vdW-DF2": 0.56, "r²SCAN+rVV10": 0.58, "optB88-vdW": 0.5, "RPBE": 0.53}], "agreement": {"margin": 0.05, "all methods but RPBE": {"on_each_member's_sign": {"agree": 3, "disagree": 0}, "on_each_pair's_order": {"agree": 3, "disagree": 0}}, "all methods": {"on_each_member's_sign": {"agree": 3, "disagree": 0}, "on_each_pair's_order": {"agree": 3, "disagree": 0}}, "r²SCAN+rVV10 against rev-vdW-DF2": {"on_each_member's_sign": {"agree": 3, "disagree": 0}, "on_each_pair's_order": {"agree": 3, "disagree": 0}, "mean_difference": -0.01, "mean_absolute_difference_as_percent_of_the_mean_size": 6.5, "mean_absolute_difference_in_changes_between_members_as_percent_of_their_mean_size": 11.9}, "optB88-vdW against rev-vdW-DF2": {"on_each_member's_sign": {"agree": 3, "disagree": 0}, "on_each_pair's_order": {"agree": 3, "disagree": 0}, "mean_difference": -0.0233, "mean_absolute_difference_as_percent_of_the_mean_size": 6.5, "mean_absolute_difference_in_changes_between_members_as_percent_of_their_mean_size": 14.3}, "RPBE against rev-vdW-DF2": {"on_each_member's_sign": {"agree": 3, "disagree": 0}, "on_each_pair's_order": {"agree": 3, "disagree": 0}, "mean_difference": 0.0133, "mean_absolute_difference_as_percent_of_the_mean_size": 13.1, "mean_absolute_difference_in_changes_between_members_as_percent_of_their_mean_size": 28.6}}}]}